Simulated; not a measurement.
{"formula": "LiSrBrCl2", "space_group": "P2_1/m", "property": "spin–orbit splittings at the band edges", "method": {"name": "r²SCAN with spin–orbit coupling", "program": "dft", "known_error": "In our tests on 11 semiconductors with no atom heavier than tellurium, r²SCAN's split-off energies were typically 5% under the measured ones (in Carrier and Wei, arXiv:cond-mat/0403409), while its gaps are usually too narrow, and its spin splittings have had only one test against measurement (Sakano et al., arXiv:1205.3005)."}, "notes": ["The bands, and so the gap, were made self-consistent with spin–orbit coupling, with no atom moved.", "The crystal has an inversion, which with time reversal keeps every level twofold, so no band's spins are split.", "Coordinates of k are in the reciprocal axes of the conventional cell.", "The remaining notes are on the crystal's structure and ground state.", "The gap of a halide in r²SCAN+rVV10 is typically 25 to 35% too narrow, by our tests."], "values": {"r²SCAN_gap_without_the_coupling_eV": 5.79, "r²SCAN_gap_with_the_coupling_eV": 5.78, "valence_top_at": "zone-boundary point k = (0.5, 0, −0.5)", "conduction_bottom_at": "Γ", "valence_spin_splitting_meV": 0, "valence_spin_splitting_coefficient_α_eV_Å": 0, "conduction_spin_splitting_meV": 0, "conduction_spin_splitting_coefficient_α_eV_Å": 0}, "structure": {"cell": {"a": 7.608, "b": 4.865, "c": 7.7, "beta": 104.33}, "sites": [["Li", "2e", 0.0016, 0.25, 0.1682], ["Sr", "2e", 0.5737, 0.25, 0.7524], ["Br", "2e", 0.6579, 0.25, 0.1677], ["Cl", "2e", 0.3072, 0.25, 0.4082], ["Cl", "2e", 0.9678, 0.25, 0.8413]], "relaxed_in": "r²SCAN+rVV10", "starting_structure": "a calculated one from the Alexandria database"}, "ground_state": {"method": "r²SCAN+rVV10", "program": "dft", "energy_above_hull_meV_per_atom": 81, "magnetic_order": "none"}, "notes_on_the_results": {"notes": ["Without the coupling, neither edge is a threefold level that lies clear of the other bands, so no split-off energy is given."]}, "run_times": {"this_property": ["r²SCAN single point, 2 runs (10 atoms): 7 s (32 k-points) and 16 s (128 k-points) on 4 vCPUs (Intel Xeon).", "r²SCAN single point with band energies (10 atoms, 32 k-points, bands at 100 k-points): 6 s on 16 vCPUs (Intel Xeon).", "r²SCAN single point with band energies, 2 runs (10 atoms, 32 k-points): 10 s (bands at 20 k-points) and 11 s (bands at 10 k-points) on 4 vCPUs (Intel Xeon).", "r²SCAN+SOC single point with band energies (10 atoms, 32 k-points, with a search for the band edges over many further k-points): 12 s on 16 vCPUs (Intel Xeon).", "Together these used 7.7 vCPU-minutes."]}}